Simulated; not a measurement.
{"formula": "K4U5O15(TeO3)2", "space_group": "P-1", "property": "electric field gradients and quadrupole couplings", "method": {"name": "r²SCAN", "program": "dft", "known_error": "In our tests on 74 crystals, 83 quadrupole couplings of various elements lay typically 10% from the measured ones, and within 25% four times in five, though small ones can be far off."}, "notes": ["The gradients are for atoms at rest. Vzz is the tensor's principal value of largest size. A coupling is the size of eQVzz/h, for the isotope's tabulated quadrupole moment Q (Stone, IAEA, INDC(NDS)-0833, 2021). A site's number counts its element's sites in the structure's order. The gradients are calculated with harder PAW data than usual, which can change the gradients at elements other than U by about a tenth.", "Spin–orbit coupling is left out, which can move the gradients at and beside U and Te. In our tests it moved some heavy elements' by next to nothing, and Bi's in Bi₂Se₃ by over half.", "The remaining notes are on the crystal's structure and ground state.", "Where empty 5f levels set the gap, that in r²SCAN can be far narrower than a hybrid functional's, and we haven't tested it against measurement.", "With spin–orbit coupling a gap in r²SCAN is usually too narrow, so it needn't be nearer the real one than the gap without."], "caution": "Some of these results are doubtful; see the notes after them.", "structure": {"cell": {"a": 6.952, "b": 7.137, "c": 11.455, "alpha": 99.78, "beta": 94.39, "gamma": 100.15}, "sites": [["K", "2i", 0.3017, 0.1604, 0.7332], ["K", "2i", 0.4379, 0.7059, 0.9157], ["U", "1a", 0, 0, 0], ["U", "2i", 0.126, 0.5696, 0.1803], ["U", "2i", 0.2241, 0.1242, 0.3153], ["Te", "2i", 0.3189, 0.6821, 0.4846], ["O", "1c", 0, 0.5, 0], ["O", "2i", 0.0089, 0.8707, 0.6235], ["O", "2i", 0.0832, 0.8755, 0.1625], ["O", "2i", 0.1164, 0.4738, 0.7649], ["O", "2i", 0.1319, 0.2468, 0.1514], ["O", "2i", 0.2367, 0.8249, 0.3738], ["O", "2i", 0.2477, 0.0089, 0.9513], ["O", "2i", 0.2926, 0.4715, 0.3571], ["O", "2i", 0.3765, 0.6163, 0.1331], ["O", "2i", 0.4115, 0.2292, 0.5094], ["O", "2i", 0.468, 0.1231, 0.266]], "relaxed_in": "r²SCAN", "starting_structure": "a calculated one from the Materials Project"}, "values": {"sites": {"K1": {"Vzz_1e21_V_per_m2": 0.82, "asymmetry": 0.86, "isotope": "39K", "quadrupole_coupling_size_MHz": 1.19, "highest_NQR_line_MHz": 0.667}, "K2": {"Vzz_1e21_V_per_m2": -0.86, "asymmetry": 0.7, "isotope": "39K", "quadrupole_coupling_size_MHz": 1.26, "highest_NQR_line_MHz": 0.679}, "U1": {"Vzz_1e21_V_per_m2": -87.9, "asymmetry": 0.39, "Vzz_axis": "at 90° to its shortest bond (to O)"}, "U2": {"Vzz_1e21_V_per_m2": 66.8, "asymmetry": 0.16, "Vzz_axis": "towards a neighbouring O"}, "U3": {"Vzz_1e21_V_per_m2": 83.4, "asymmetry": 0.07, "Vzz_axis": "towards a neighbouring O"}, "Te": {"Vzz_1e21_V_per_m2": -47.9, "asymmetry": 0.27}, "O1": {"Vzz_1e21_V_per_m2": -2.52, "asymmetry": 0.92, "isotope": "17O", "quadrupole_coupling_size_MHz": 1.56, "highest_NQR_line_MHz": 0.418}, "O2": {"Vzz_1e21_V_per_m2": 1.71, "asymmetry": 0.21, "isotope": "17O", "quadrupole_coupling_size_MHz": 1.06, "highest_NQR_line_MHz": 0.315}, "O3": {"Vzz_1e21_V_per_m2": -3.69, "asymmetry": 0.21, "isotope": "17O", "quadrupole_coupling_size_MHz": 2.28, "highest_NQR_line_MHz": 0.679}, "O4": {"Vzz_1e21_V_per_m2": 1.5, "asymmetry": 0.3, "isotope": "17O", "quadrupole_coupling_size_MHz": 0.93, "highest_NQR_line_MHz": 0.274}, "O5": {"Vzz_1e21_V_per_m2": -3.7, "asymmetry": 0.18, "isotope": "17O", "quadrupole_coupling_size_MHz": 2.29, "highest_NQR_line_MHz": 0.683}, "O6": {"Vzz_1e21_V_per_m2": 10.5, "asymmetry": 0.37, "isotope": "17O", "quadrupole_coupling_size_MHz": 6.49, "highest_NQR_line_MHz": 1.9}, "O7": {"Vzz_1e21_V_per_m2": -1.45, "asymmetry": 0.91, "isotope": "17O", "quadrupole_coupling_size_MHz": 0.899, "highest_NQR_line_MHz": 0.241}, "O8": {"Vzz_1e21_V_per_m2": 9.76, "asymmetry": 0.22, "isotope": "17O", "quadrupole_coupling_size_MHz": 6.04, "highest_NQR_line_MHz": 1.8}, "O9": {"Vzz_1e21_V_per_m2": 1.58, "asymmetry": 0.18, "isotope": "17O", "quadrupole_coupling_size_MHz": 0.976, "highest_NQR_line_MHz": 0.291}, "O10": {"Vzz_1e21_V_per_m2": 9.72, "asymmetry": 0.14, "isotope": "17O", "quadrupole_coupling_size_MHz": 6.02, "highest_NQR_line_MHz": 1.8}, "O11": {"Vzz_1e21_V_per_m2": 1.14, "asymmetry": 0.3, "isotope": "17O", "quadrupole_coupling_size_MHz": 0.704, "highest_NQR_line_MHz": 0.208}}}, "ground_state": {"method": "r²SCAN", "program": "dft", "energy_above_hull_meV_per_atom": 0, "magnetic_order": "none"}, "notes_on_the_results": {"notes": ["Where the asymmetry is near 1, Vzz's sign and axis say little.", "The remaining notes are on the crystal's structure and ground state.", "The ground state's band edges weren't searched for again with spin–orbit coupling, so its gap with that may be too wide."]}, "run_times": {"this_property": ["r²SCAN single point with electric field gradients (32 atoms, 80 k-points, 800 eV cutoff): 2.9 min on 16 vCPUs (AMD EPYC)."]}}